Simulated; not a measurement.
{"formula": "CaLaN", "space_group": "P4/nmm", "property": "Bader charges", "method": {"name": "r²SCAN+rVV10, with Bader's analysis of the density", "program": "our DFT code", "known_error": "In our tests on over 100 crystals, our DFT code's and VASP's mean charges of an element differed by 0.01 e in the median, and by about 0.3 e at most, in perchlorates, where our DFT code's match a calculation with all the electrons."}, "notes": ["A Bader charge is not an oxidation state: in a salt it's usually smaller, and in an alloy it also counts how the atoms share the space.", "Our own script averages the atoms' charges, and gives any maximum of the density on a bond between two like atoms of a non-metal or metalloid to those atoms.", "Electrons between the atoms, as in an electride, count as an atom's unless the density has a maximum there."], "caution": "The crystal's structure or ground state is in some doubt; see the notes after the results.", "structure": {"origin_choice": 2, "cell": {"a": 3.788, "c": 10.3}, "sites": [["Ca", "2c", 0.25, 0.25, 0.1377], ["La", "2c", 0.25, 0.25, 0.6171], ["N", "2c", 0.25, 0.25, 0.376]], "relaxed_in": "r²SCAN+rVV10", "starting_structure": "a calculated one from the Alexandria database"}, "values": {"mean_charges_e": {"Ca": 0.95, "La": 0.93, "N": -1.88}, "mean_basin_volumes_Å3": {"Ca": 22.5, "La": 33.5, "N": 17.9}}, "ground_state": {"method": "r²SCAN+rVV10", "program": "our DFT code", "energy_above_hull_meV_per_atom": 57, "magnetic_order": "ferromagnetic", "kind_of_order_is_decided_in_this_method": false}, "notes_on_the_results": {"notes": ["The remaining notes are on the crystal's structure and ground state.", "The magnetic order is undecided, since no order with opposed spins was tried. DFT often gives a metal weak moments that the real one lacks, so this one's may not be real."]}, "run_times": {"this_property": ["Our DFT code, r²SCAN+rVV10 single point with Bader charges (6 atoms, 588 k-points, spin-polarised): 51 s on 4 vCPUs (AMD EPYC)."]}}